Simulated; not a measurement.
{"formula": "Tl3PaPu3Se8", "space_group": "R-3m", "property": "relaxed structure and formation energy", "method": {"name": "r²SCAN+rVV10", "program": "dft", "known_error": "On compounds of Pa to Cm in our tests, with or without rVV10, it missed over 50 measured formation enthalpies by 0.07 to 0.08 eV per atom and 147 volumes by 2.2% on average."}, "notes": ["A learned potential took the relaxation's first steps, and DFT finished it. No distortion of lower symmetry was looked for, except any that an order of spins or orbitals brings, so the crystal may be unstable against one.", "The values with spin–orbit coupling rest on a further run, with no atom moved and the spins started along c. All the others leave it out. With Pa to Cm we haven't tested the coupling's effect on the formation energy against measurement, and it can differ much between functionals and between programs.", "The hull is built from a list of measured and predicted phases of these elements, in the same method. Most of those were relaxed by a learned potential and then loosely by DFT, which in a few left the potential's cell as it was.", "In our tests the cohesive energies of Th to Cm missed by up to 1 eV per atom.", "Without spin–orbit coupling, which lowers free atoms of Tl, Pb, Bi and Po, the cohesive energy is too high.", "The density takes Pu's mass number as 244.", "A label such as Se1 counts that element's sites, in the structure's order.", "Our list of phases has no other structure of this formula, so none was compared.", "Few compounds of Pa have been made, so a missing competing phase is likelier than usual.", "A partly filled 5f shell has several states in r²SCAN, and a calculation can end in one that is up to 0.1 eV per atom above the lowest, with another gap and another ranking of the magnetic orders.", "The moments on protactinium and plutonium are the spins alone, without the orbital moment, which opposes the spin and is usually as large or larger. The real moments on protactinium and plutonium, and their order, may be quite different, or they may vanish. With five 5f electrons plutonium's real moment is about 1 μB at most, and with six it is zero, so a larger spin here doesn't mean a larger real moment.", "Protactinium and plutonium have no stable isotopes, so this crystal is radioactive.", "r²SCAN+rVV10 can choose the wrong magnetic order, or give one to a crystal that really has none."], "caution": "Some of these results are doubtful; see the notes after them.", "values": {"formation_energy_eV_per_atom": -1.431, "energy_above_hull_meV_per_atom": 20, "cohesive_energy_eV_per_atom": 4.54, "band_gap_eV": 0.24, "gap_is_direct": false, "least_direct_gap_eV": 0.27, "density_g_per_cm3": 7.72, "volume_Å3_per_atom": 31.65, "magnetic_order": "antiferromagnetic", "kind_of_order_is_decided_in_this_method": true, "net_moment_μB_per_formula_unit": 0.0, "formation_energy_with_spin_orbit_eV_per_atom": -1.384, "band_gap_with_spin_orbit_eV": 0.2, "dimensions_of_bonding": 3, "is_polar": false, "nearest_neighbours_Å": {"Pa–Se": 2.86, "Pu–Se": 2.91, "Tl–Se": 3.3}, "neighbours": {"Tl": "6 Se (4 at 3.30 and 2 at 3.31 Å) [TlSe₆ octahedron, angles 78 to 102°]", "Pa": "6 Se at 2.86 Å [PaSe₆ octahedron]", "Pu": "6 Se (2 at 2.91 and 4 at 2.93 Å) [PuSe₆ octahedron, angles 85 to 95°]", "Se1": "3 Pu at 2.91 Å and 3 Tl at 3.31 Å", "Se2": "1 Pa at 2.86 Å, 2 Pu at 2.93 Å and 2 Tl at 3.30 Å"}, "lowest_mixture_of_other_formulas": [{"formula": "TlPuSe2", "space_group": "R-3m", "share_of_atoms": 0.444, "formation_energy_eV_per_atom": -1.394, "structure_is_from": "Alexandria"}, {"formula": "PaPu2Se5", "space_group": "Pnma", "share_of_atoms": 0.356, "formation_energy_eV_per_atom": -1.841, "structure_is_by_analogy": true}, {"formula": "Tl4PaSe4", "space_group": "C2/m", "share_of_atoms": 0.2, "formation_energy_eV_per_atom": -0.884, "structure_is_from": "Alexandria"}], "energy_above_that_mixture_meV_per_atom": 20}, "structure": {"cell": {"a": 8.479, "c": 22.878}, "sites": [["Tl", "9d", 0.5, 0, 0.5], ["Pa", "3a", 0, 0, 0], ["Pu", "9e", 0.5, 0, 0], ["Se", "6c", 0, 0, 0.2643], ["Se", "18h", 0.1626, 0.8374, 0.0687]], "relaxed_in": "r²SCAN+rVV10", "before_relaxation": {"source": "a calculated one from the Alexandria database", "space_group": "R-3m", "cell": {"a": 8.447, "c": 23.311}, "sites": [["Tl", "9d", 0.5, 0, 0.5], ["Pa", "3a", 0, 0, 0], ["Pu", "9e", 0.5, 0, 0], ["Se", "6c", 0, 0, 0.2661], ["Se", "18h", 0.1611, 0.8389, 0.0671]]}}, "notes_on_the_results": {"notes": ["Through its 6 Se, Tl shares edges with 4 Tl, 2 Pa and 4 Pu, and corners with 6 Pu. Through its 6 Se, Pa shares edges with 6 Tl and 6 Pu. Through its 6 Se, Pu shares edges with 4 Tl, 2 Pa and 4 Pu, and corners with 6 Tl.", "The formation energy is relative to hcp Tl, tetragonal Pa, distorted δ-Pu (not its usual form, antiferromagnetic in r²SCAN+rVV10, unlike the real metal) and trigonal Se.", "Its gap is called direct or indirect in the zone of the magnetic cell, which is twice as large as the crystal's primitive cell and folds its bands. r²SCAN puts the filled 5f levels of protactinium and plutonium too high and the empty ones too low, so the real gap may be much wider than r²SCAN's.", "Spin–orbit coupling changes the gap by at most a third, and on average narrows the direct gaps by under a third of the least one, so the bands are taken not to be inverted by it. Its band edges weren't searched for again with spin–orbit coupling, so its gap with that may be too wide."]}, "run_times": {"relaxation_and_ground_state": ["The learned potential PET-OMat, first guess at the structure, which DFT may not use (15 atoms): 7 s on 4 vCPUs (AMD EPYC).", "r²SCAN+rVV10 single point, 4 runs (15 atoms, spin-polarised): from 95 s (3×3×3 k-mesh, light settings) to 3.3 min (25 k-points) on 4 vCPUs (Intel Xeon), summing to 8.9 min.", "r²SCAN+rVV10 single point, 12 runs (spin-polarised): from 45 s (30 atoms, 16 k-points, light settings) to 9.1 min (60 atoms, 16 k-points, light settings) on 16 vCPUs (Intel Xeon), summing to 36 min.", "r²SCAN+rVV10 relaxation, 4 runs (spin-polarised): from 3.5 min (15 atoms, 108 k-points, 2 steps) to 7.1 min (30 atoms, 49 k-points, 2 steps) on 16 vCPUs (Intel Xeon), summing to 21 min.", "r²SCAN+rVV10 single point with band energies, 3 runs (30 atoms, spin-polarised): from 3.4 min (16 k-points, bands at 8 k-points) to 6.5 min (49 k-points, bands at 40 k-points) on 16 vCPUs (Intel Xeon), summing to 16 min.", "r²SCAN+rVV10+SOC single point with band energies (30 atoms, 16 k-points, bands at 8 k-points): 29 min on 16 vCPUs (Intel Xeon).", "Together these used 28 vCPU-hours."]}}